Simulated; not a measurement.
{"formula": "MnPd4Te", "space_group": "C2/m", "property": "magnetic ground state among collinear orders", "method": {"name": "r²SCAN", "program": "dft", "known_error": "On metals of V to Ni other than oxides and halides in our tests, it told rightly whether a magnet has a net moment or is an antiferromagnet in 82 of 96, made strong magnets' net moments 14% too large on average, and gave moments to 13 of 22 that have no magnetic order. Its competing phases and elements may have used any of our builds. Put on one zero, their energies agreed within 0.13 meV per atom in nine of ten, but about one magnetic run in fifty ended in another state."}, "notes": ["The moments are spins alone, and a site's is that within a sphere whose radius is about 0.4 of its atom's shortest bond.", "A label such as Pd2 counts that element's sites, in the structure's order.", "The values with spin–orbit coupling rest on a further run, with no atom moved and the spins started along c. All the others leave it out.", "Plain r²SCAN's moments in the antiferromagnetic metals that we tested were about right where the measured ones are large, but 1 to 2 μB too high where those are about 2 μB or less. Plain r²SCAN also gives moments, small or large, to many metals that have no magnetic order."], "caution": "Some of these results are doubtful; see the notes after them.", "structure": {"cell": {"a": 4.745, "b": 8.723, "c": 4.782, "beta": 102.08}, "sites": [["Mn", "2a", 0, 0, 0], ["Pd", "4g", 0, 0.3369, 0], ["Pd", "4h", 0, 0.1607, 0.5], ["Te", "2d", 0, 0.5, 0.5]], "relaxed_in": "r²SCAN", "starting_structure": "a calculated one from the Alexandria database"}, "values": {"magnetic_order": "antiferromagnetic", "kind_of_order_is_decided_in_this_method": true, "net_moment_μB_per_formula_unit": 0.0, "site_moments_μB": {"Mn": [4.24, -4.24], "Pd2": [0.07, -0.07, 0.0]}, "with_spin_orbit": {"sizes_of_spin_moments_μB": {"Mn": 4.24}}, "without_it_on_the_same_k_points": {"sizes_of_spin_moments_μB": {"Mn": 4.24}}, "list_of_orders": [{"order": "the ground state's order (spins opposed in 3/4 of the Mn–Mn pairs at 4.77 Å, half at 4.97 Å and half at 5.94 Å)", "energy_meV_per_magnetic_atom": -9.6}, {"order": "spins opposed in half of the Mn–Mn pairs at 4.77 Å, half at 4.97 Å and all at 5.94 Å", "energy_meV_per_magnetic_atom": -7.9}, {"order": "spins opposed in none of the Mn–Mn pairs at 4.77 Å, all at 4.97 Å and none at 5.94 Å", "energy_meV_per_magnetic_atom": -6.9}, {"order": "spins opposed in all of the Mn–Mn pairs at 4.77 Å, half at 4.97 Å and none at 5.94 Å", "energy_meV_per_magnetic_atom": -6.5}, {"order": "parallel spins", "energy_meV_per_magnetic_atom": 0}]}, "ground_state": {"method": "r²SCAN", "program": "dft", "energy_above_hull_meV_per_atom": 88}, "notes_on_the_results": {"notes": ["By their coarse meshes of k-points, the list's energies can be several meV off.", "The crystal's relaxation moved far from the starting structure.", "The crystal's relaxation began in space group P2_1/c with 12 atoms in the primitive cell, and ended within 0.03 Å of the higher symmetry of space group C2/m.", "Spins are opposed in all of the Mn–Mn pairs at 4.75 Å and in half at 4.78 Å. The pairs that Te bridges at over 140° are Mn–Te–Mn at 5.99 Å (180°), half opposed.", "This is the lowest state found from 14 collinear starts. The list's distances and energies, per Mn, are from rougher runs with fewer k-points, on the structure relaxed from parallel spins. With the two compared states relaxed and with the full k-points, this state lies 12.1 meV per Mn below parallel spins. The list leaves out further states, from −3.0 up."]}}